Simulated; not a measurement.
{"property": "adsorption energy", "adsorbate": "SiH2Cl2", "adsorbate_name": "dichlorosilane", "adsorbate_formula": "H2Cl2Si", "surface": "bare θ-TaN(0001), ending in Ta", "series": ["Adsorption of the chlorosilanes on bare θ-TaN(0001), ending in Ta, changing the number of Cl", "Adsorption of SiH2Cl2 on the bare close-packed faces of TiN, TaN and WC, changing the compound"], "definition": "The energy of the slab with one adsorbate, less those of the relaxed clean slab and the free adsorbate, so that a negative one means binding. It has no zero-point, thermal or spin–orbit term.", "method": "Plane-wave PAW DFT, with a dipole correction and Gaussian smearing of 0.2 eV, extrapolated to none. r²SCAN+rVV10 relaxed the slabs at a cutoff of 570 eV with a shifted 2×2 mesh, and their energies are single points with a shifted 3×3 mesh. rev-vdW-DF2 and vdW-DF2 each relaxed the lowest structure and its references again, with no search of its own (so a looser form may be lower in it) and with the slab scaled to its own lattice, at 510 eV (570 for vdW-DF2). The free adsorbate is in a box, at Γ with 0.01 eV of smearing. The DFT code's cutoffs are the middle of a smooth edge, and its single points have its search for lower electronic states. The slab's runs have no spin.", "slab": "The slab was cut from the bulk crystal, with 7 atomic layers, and Ta outermost on both sides. The lowest 3 are held at the bulk's places. Its cell has 48 Ta and 36 N, and one adsorbate on one side, which is 1.12 per nm².", "search": "The learned potential PET-MAD with D3 and another learned potential proposed poses from 208 starts and 48 further moves. DFT took a few steps in 8 trials, and went on to relax 5. The search was for the whole molecule, and didn't look for its reactions, whose products may lie much lower. Starts were put in contact, so a barrier may lie between the gas and a structure here.", "known_errors": "Against 5 measured energies of small molecules on RuO₂, IrO₂ and TiN, r²SCAN+rVV10 failed our check. It missed them by 0.47 eV on average (41% of their mean), mostly binding too strongly. The other methods' errors in the energies were 31% in rev-vdW-DF2, 17% in vdW-DF2 and 36% in RPBE. None of those adsorbates had Cl or Si. Against the RPA on its own structures, on Cu, Ru, Mo and TiN, r²SCAN+rVV10 bound molecules more strongly by 0.42 eV on average (44%, in 38 cases), and atoms and radicals by 0.45 eV (12%, in 17). rev-vdW-DF2 did so by 21% and 13%. In 70 random cases, two searches that were at least as thorough as this one differed by over 0.05 eV in five (by up to 1.2 eV, or about 50%), and in a sixth only one of them found a minimum with the molecule whole. So a lower structure is missed in a few per cent or more. In 25 cases, 1.3 to 2 times the area moved the energy by 0.02 eV on average (1%), and 0.19 at most. On ten metallic faces two more held layers moved CO's and O's energies by 0.06 eV on average (2%), and by 0.13 at most.", "notes": ["θ-TaN has the structure of WC, and isn't the usual hexagonal phase, ε. Barrier films are mostly cubic or amorphous.", "The energies here count from a higher, metastable form."], "adsorption_energy_eV": {"r²SCAN+rVV10": -3.43, "rev-vdW-DF2": -3.04, "vdW-DF2": null}, "why_null": {"vdW-DF2": "It didn't keep this form in that functional. It is split into ClH2Si (bonded to the surface's Ta) and Cl (bonded to the surface's Ta). Within the adsorbate 1 Si–Cl bond opened."}, "agreement": "The 2 functionals agree on the sign. They span 0.39 eV, or 11% of r²SCAN+rVV10's value.", "lower_product_from_another_start": {"about": "So in r²SCAN+rVV10 the whole adsorbate is at best metastable. The barrier to this wasn't calculated and may be high, and other products may lie lower.", "binding": "It is split into SiH2 (bonded to the surface's Ta) and 2 × Cl (bonded to the surface's Ta). Within the adsorbate 2 Si–Cl bonds opened.", "energy_from_the_same_zero_eV": {"r²SCAN+rVV10": -6.48, "rev-vdW-DF2": -5.8, "vdW-DF2": -4.6}}, "log10_of_the_desorption_rate_per_s": {"about": "Only an estimate, which takes the binding energy for the barrier. Its prefactor of 1e16 per second is assumed, and could be off by two or three powers of ten. Each 0.1 eV of error in the energy is about another, and r²SCAN+rVV10 mostly binds too strongly, so the true rate is probably higher, and may lie outside the range. A reaction may come first.", "150 °C": {"r²SCAN+rVV10": -25, "range_over_the_functionals": [-25, -20]}, "300 °C": {"r²SCAN+rVV10": -14, "range_over_the_functionals": [-14, -11]}}, "in_r²SCAN+rVV10": {"geometry": {"about": "A bond here is a distance within 0.4 Å of the sum of two covalent radii, or 0.3 Å with H.", "binding": "Its Si is bonded to 3 Ta of the surface; 1 of its Cl is bonded to 1 Ta of the surface; 2 of its H are each bonded to 1 Ta of the surface.", "bonds_to_the_surface": {"adsorbate Si (which had bonds to 2 Cl and 2 H) to surface Ta (which had 3 N among its neighbours)": {"ang": [2.53, 2.53, 3.08], "bond_index_ICOBI": [0.5, 0.5, 0.15]}, "adsorbate Cl (which had bonds to 1 Si) to surface Ta (which had 3 N among its neighbours)": {"ang": [2.54], "bond_index_ICOBI": [0.48]}, "adsorbate H (which had bonds to 1 Si) to surface Ta (which had 3 N among its neighbours)": {"ang": [1.88, 1.88], "bond_index_ICOBI": [0.34, 0.34]}}, "height_of_its_lowest_Si_over_the_outermost_Ta_ang": 2.03, "its_most_changed_bonds_free_and_adsorbed_ang": {"Si–Cl": [[2.04, 2.28], [2.04, 2.051]], "Si–H": [[1.473, 1.702], [1.473, 1.698]]}, "largest_move_in_the_slab_but_for_H_ang": {"Ta": 0.1}, "shortest_distance_to_its_periodic_images_ang": 7.19}, "parts_of_the_energy_eV": {"straining_the_slab": 0.14, "straining_the_adsorbate": 2.43, "joining_the_two_in_those_shapes": -6.0}, "rVV10's_term_within_the_whole_eV": -0.43, "bader_charges_e": {"net_on_the_adsorbate's_atoms": -1.13, "at_its_closest_bonds_before_and_after": {"adsorbate Cl (which had bonds to 1 Si)": [-0.78, -0.72], "adsorbate H (which had bonds to 1 Si)": [-0.68, -0.61], "adsorbate Si (which had bonds to 2 Cl and 2 H)": [2.91, 1.58], "surface Ta (which had 3 N among its neighbours)": [0.79, 1.01]}}, "dipole_of_the_free_adsorbate_debye": 1.12, "work_function_clean_and_covered_eV": [5.23, 5.19], "d_band_centre_of_the_clean_site_from_the_fermi_level_eV": {"Ta": 1.42}, "vibrations": {"about": "Harmonic and unscaled. The slab is fixed but for atoms bonded to the adsorbate (unless 6.5 or more times as heavy as their partner), so some modes are partly the slab's. The zero-point change is with all of it fixed. The adsorbed list has only modes with over 12% of their kinetic energy on the adsorbate. Modes against the surface are rough, and those under 100 cm⁻¹ aren't listed.", "free_per_cm": [2277, 2264, 956, 874, 713, 596, 584, 522, 186], "adsorbed_per_cm": [1565, 1555, 1127, 1040, 581, 547, 525, 312, 281, 266, 187, 184, 152, 143, 130, 117], "change_of_zero_point_energy_on_adsorption_eV": -0.04}, "other_relaxed_structures": [{"binding": "Its Si is bonded to 3 Ta of the surface; 1 of its Cl is bonded to 1 Ta of the surface; 2 of its H are each bonded to 1 Ta of the surface.", "closest_bonds": ["adsorbate Si (which had bonds to 2 Cl and 2 H) to surface Ta (which had 3 N among its neighbours), 2.54 Å", "adsorbate Si (which had bonds to 2 Cl and 2 H) to surface Ta (which had 3 N among its neighbours), 2.54 Å"], "energy_from_the_same_zero_eV": -3.34}], "structure": {"about": "In Å, from the slab's nearest atom, with z along the outward normal.", "cell_ang": [[10.15, 0.0, 0.0], [-5.075, 8.79, 0.0], [0.0, 0.0, 30.0]], "adsorbate": ["Si -1.40 -0.57 2.02", "H 0.02 0.35 1.85", "H -2.90 -1.34 1.85", "Cl -2.49 1.34 2.61", "Cl -0.96 -1.33 3.88"], "nearest_atoms_of_the_slab": ["Ta 0.00 0.00 0.00", "Ta -2.59 -1.50 0.00", "Ta -2.60 1.50 0.08", "Ta -0.02 2.95 -0.02", "Ta -5.14 -0.01 -0.02", "Ta 2.54 1.46 -0.01", "Ta -5.13 -2.96 -0.01", "Ta -0.04 -2.93 -0.02", "N -1.73 0.01 -1.45", "N 0.83 1.47 -1.48", "N -4.28 -1.48 -1.48", "Ta 2.52 -1.49 -0.02", "Ta -2.57 -4.42 -0.02", "N 0.82 -1.48 -1.48", "N -1.72 -2.94 -1.48"]}}, "as_the_other_functionals_relaxed_it": {"rev-vdW-DF2": {"lattice_longer_by_percent": 0.3, "bond_from_its_Si_to_Ta_ang": 2.54}}, "orbital_levels_from_the_vacuum_eV": {"about": "An empty level within 1.2 eV of the vacuum is left out.", "r²SCAN+rVV10": {"free_adsorbate": {"highest_filled": -8.08}}}, "runs_below": "They are those on the slab with its adsorbate, and any that ran out of memory. The references' had like inputs, and are left out with their warnings. The first steps were stopped after six on purpose, which the DFT code can call a failure.", "run_times": ["relaxations with a learned potential, and not DFT (89 atoms): 41 s on one shared H100.", "search for poses with the learned potential PET-MAD-S 1.6.0 and D3 (89 atoms): 493 s on 16 vCPUs (AMD EPYC).", "r²SCAN+rVV10 first steps from several poses in the DFT code, 3 runs (89 atoms): 197 to 1,295 s each on 8 vCPUs (AMD EPYC).", "r²SCAN+rVV10 relaxation, 3 runs (89 atoms): 130 to 409 s each on 8 vCPUs (AMD EPYC).", "r²SCAN+rVV10 forces at displaced structures, for vibrations, in the DFT code (89 atoms): 3,855 s on 8 vCPUs (AMD EPYC).", "run in the DFT code that needed more memory, 2 runs: 741 to 762 s each on 8 vCPUs (AMD EPYC).", "r²SCAN+rVV10 single point (89 atoms): 978 s on 16 vCPUs (Intel Xeon).", "r²SCAN+rVV10 single point, 2 runs (89 atoms): 630 to 754 s each on 8 vCPUs (AMD EPYC).", "rev-vdW-DF2 relaxation, 2 runs (89 atoms): 166 to 183 s each on 8 vCPUs (AMD EPYC).", "rev-vdW-DF2 single point, 2 runs (89 atoms): 127 to 129 s each on 8 vCPUs (AMD EPYC).", "vdW-DF2 relaxation, 2 runs (89 atoms): 164 to 625 s each on 8 vCPUs (AMD EPYC).", "vdW-DF2 single point, 2 runs (89 atoms): 140 to 162 s each on 8 vCPUs (AMD EPYC)."]}